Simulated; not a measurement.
{"formula": "Sc4Ti2Ge3C3", "space_group": "C2/c", "property": "plasma frequency and Fermi velocity", "method": {"name": "r²SCAN", "program": "The DFT code and BoltzTraP2 26.3.1", "known_error": "In our tests on 28 metals, its plasma frequencies missed the measured ones by 13% in the median and were mostly too high, most of all in the magnets Fe and FeSn, at 1.7 and 2.6 times the measured."}, "notes": ["BoltzTraP2 interpolated the bands from 418 irreducible k-points. The sums over the Fermi surface are at 300 K, without spin–orbit coupling. The plasma frequency is Drude's, unscreened. All electrons are taken to have one mean free path λ, which isn't calculated. Correlations that make electrons heavier are left out."], "values": {"plasma_frequency_eV": 2.26, "rms_fermi_velocity_1e5_m_per_s": 2.77, "resistivity_times_mean_free_path_1e-16_ohm_m2": 29.8, "lowest_plasma_frequency_eV": 0.95, "highest_plasma_frequency_eV": 2.71, "resistivity_times_mean_free_path_along_best_axis_1e-16_ohm_m2": 21.4, "resistivity_times_mean_free_path_along_worst_axis_1e-16_ohm_m2": 133}, "structure": {"cell": {"a": 9.77, "b": 5.64, "c": 13.794, "beta": 103.9}, "sites": [["Sc", "8f", 0.1158, 0.0784, 0.096], ["Sc", "8f", 0.2149, 0.0862, 0.404], ["Ti", "8f", 0.0597, 0.4138, 0.9216], ["Ge", "4e", 0, 0.8586, 0.25], ["Ge", "8f", 0.1366, 0.4476, 0.2491], ["C", "4c", 0.25, 0.25, 0], ["C", "8f", 0.0785, 0.2646, 0.5]], "relaxed_in": "r²SCAN", "starting_structure": "a calculated one from the Open Quantum Materials Database"}, "ground_state": {"method": "r²SCAN", "program": "dft", "energy_above_hull_meV_per_atom": 46, "magnetic_order": "none"}, "notes_on_the_results": {"notes": ["The plasma frequency is 2.71 eV along b, 2.65 along a and 0.95 normal to the ab plane, with a root mean square of 2.26. On their own k-mesh, these sums have 0.39 states per eV and atom at the Fermi level.", "The resistivity times λ is 21.4 × 10⁻¹⁶ Ω m² along b, 21.5 along a and 133 normal to the ab plane, with a harmonic mean of 29.8."]}, "run_times": {"this_property": ["r²SCAN single point with band energies, 5 runs (24 atoms, 144 k-points): from 13 s (bands at 57 k-points) to 2.2 min (bands at 320 k-points) on 16 vCPUs, summing to 5.3 min.", "BoltzTraP2, band interpolation and Boltzmann transport, 3 runs (24 atoms, 6 bands): from 2 s (57 irreducible k-points) to 3 s (418 irreducible k-points) on 4 vCPUs (AMD EPYC), summing to 7 s.", "Together these used 86 vCPU-minutes."]}}